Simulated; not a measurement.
{"formula": "BaSO4", "space_group": "Pnma", "property": "the elastic constants, and the bulk, shear and Young's moduli", "method": {"name": "small strains, starting from the crystal as relaxed in vdW-DF2", "program": "VASP 6.6.1", "run_in": "vdW-DF2", "as_run": ["VASP strained the relaxed crystal, in vdW-DF2."], "in_general": "The cell is strained slightly along each independent direction, its atoms are relaxed, and the elastic constants are read from the stresses, in the ground state's own method and magnetic order. The moduli are Hill's means for a dense polycrystal at 0 K. They say how a perfect crystal gives at first, and nothing of when it yields or breaks. Our DFT code, VASP or ABINIT gives the forces and stresses, and our own scripts fit the constants to them. Outside our DFT code they also relax the atoms, and they correct VASP's stress for its cutoff."}, "notes": ["VASP strained the relaxed crystal, in vdW-DF2."], "caution": "Some of these results are doubtful; see the notes after them.", "values": {"bulk_modulus_in_GPa": 54, "shear_modulus_in_GPa": 18, "Young's_modulus_in_GPa": 49}, "structure": {"cell": {"a": 9.051, "b": 5.604, "c": 7.312}, "sites": [["Ba", "4c", 0.1844, 0.25, 0.1579], ["S", "4c", 0.0625, 0.25, 0.6893], ["O", "4c", 0.1844, 0.25, 0.5491], ["O", "4c", 0.4124, 0.25, 0.8951], ["O", "8d", 0.0798, 0.0308, 0.8103]], "relaxed_in": "vdW-DF2", "starting_structure": "a measured one from the Crystallography Open Database"}, "notes_on_the_results": {"notes": ["Elastic constants in GPa (atoms relaxed under strains of about 1%, x along a and y in the plane of a and b): C₁₁ = 87.9, C₁₂ = 48.3, C₁₃ = 33.7, C₂₂ = 75.7, C₂₃ = 29.7, C₃₃ = 103, C₄₄ = 5.8, C₅₅ = 27.2, C₆₆ = 22.5.", "A polycrystal, by Hill's mean: bulk modulus 54.2 GPa, shear modulus 18.0 GPa, Young's modulus 48.7 GPa, Poisson's ratio 0.35. The crystal is so anisotropic that the mean is only a rough guide, since Reuss's and Voigt's bounds put the shear modulus between 14.6 and 21.5 GPa."]}, "run_times": {"this_calculation": ["The learned potential PET-OMat, finite-difference Hessian to precondition DFT's relaxation, 7 runs (24 atoms): 11 to 17 s each on 4 vCPUs (Intel Xeon), summing to 86 s.", "VASP, vdW-DF2 relaxation in a fixed cell for the elastic constants, 7 runs (24 atoms, 48 k-points): from 2.7 min (2 steps) to 10 min (5 steps) on 32 vCPUs, summing to 47 min.", "Together these used 25 vCPU-hours."]}}